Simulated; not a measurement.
{"formula": "CuMg30AlO32", "space_group": "P4/mmm", "property": "infrared spectrum", "method": {"name": "r²SCAN, from the harmonic vibrations at Γ and the Born charges", "program": "dft", "known_error": "In our tests of r²SCAN on 200 measured infrared and Raman lines of 41 crystals, half of the frequencies were within 1.6% and nine in ten within 7%, soft ones worst, but no intensity was compared with a measurement."}, "notes": ["By symmetry, the optical modes are 15A1g + 12B1g + 10B2g + 19Eg, seen in Raman spectra alone; 20A2u + 32Eu, seen in infrared spectra alone; and 3A1u + 9A2g + 6B1u + 12B2u, seen in neither.", "Only a few kinds of bond are examined in naming a mode's motion, so it may also stretch others.", "The lines are at their harmonic, transverse frequencies. Stability away from Γ wasn't calculated. Intensities are areas, averaged over directions and for a mole of the formula as it's written. A relative one has the largest as 100, and is null where symmetry forbids the line. Brackets give the direction of the field that is absorbed. Only the main shares of the kinetic energy are given.", "The remaining notes are on the crystal's structure and ground state.", "r²SCAN binds monovalent Cu in oxides too weakly against divalent Cu and the metal, by about 0.1 eV for each Cu atom in our test against measurement. So it makes Cu₂O unstable against CuO and Cu, though the real one is stable.", "r²SCAN puts Cu's and Ag's filled d levels too high, so such a compound's gap is typically 0.8 to 1.5 eV too narrow, and can close."], "caution": "Some of these results are doubtful; see the notes after them.", "values": {"infrared_active_lines": 52, "strongest_line_cm-1": 396, "its_intensity_km_per_mol": 7608, "total_intensity_km_per_mol": 38664, "highest_polar_longitudinal_frequency_cm-1": 741, "lines": [{"frequency_cm-1": 98, "symmetry": "A2u (∥ c)", "relative_intensity": 0, "raman_active": false, "kinetic_energy": "Cu 93%"}, {"frequency_cm-1": 116, "symmetry": "Eu (⊥ c)", "relative_intensity": 0, "raman_active": false, "kinetic_energy": "Cu 91%"}, {"frequency_cm-1": 209, "symmetry": "Eg", "relative_intensity": null, "raman_active": true, "kinetic_energy": "Mg 71%, O 29%"}, {"frequency_cm-1": 215, "symmetry": "Eu (⊥ c)", "relative_intensity": 1, "raman_active": false, "kinetic_energy": "Mg 72%, O 22%"}, {"frequency_cm-1": 215, "symmetry": "B2u", "relative_intensity": null, "raman_active": false, "kinetic_energy": "Mg 74%, O 26%"}, {"frequency_cm-1": 215, "symmetry": "B2g", "relative_intensity": null, "raman_active": true, "kinetic_energy": "Mg 72%, O 28%"}, {"frequency_cm-1": 222, "symmetry": "A2g", "relative_intensity": null, "raman_active": false, "kinetic_energy": "Mg 72%, O 28%"}, {"frequency_cm-1": 225, "symmetry": "Eg", "relative_intensity": null, "raman_active": true, "kinetic_energy": "Mg 74%, O 26%"}, {"frequency_cm-1": 229, "symmetry": "A2u (∥ c)", "relative_intensity": 0, "raman_active": false, "kinetic_energy": "Mg 56%, O 34%"}, {"frequency_cm-1": 232, "symmetry": "Eu (⊥ c)", "relative_intensity": 1, "raman_active": false, "kinetic_energy": "Mg 68%, O 28%"}, {"frequency_cm-1": 239, "symmetry": "Eu (⊥ c)", "relative_intensity": 0, "raman_active": false, "kinetic_energy": "Mg 72%, Al 18%"}, {"frequency_cm-1": 255, "symmetry": "B2u", "relative_intensity": null, "raman_active": false, "kinetic_energy": "Mg 95%"}, {"frequency_cm-1": 256, "symmetry": "B1g", "relative_intensity": null, "raman_active": true, "kinetic_energy": "Mg 89%"}, {"frequency_cm-1": 262, "symmetry": "A1g", "relative_intensity": null, "raman_active": true, "kinetic_energy": "Mg 94%"}, {"frequency_cm-1": 267, "symmetry": "Eg", "relative_intensity": null, "raman_active": true, "kinetic_energy": "Mg 91%"}, {"frequency_cm-1": 268, "symmetry": "A2u (∥ c)", "relative_intensity": 0, "raman_active": false, "kinetic_energy": "Mg 91%"}, {"frequency_cm-1": 268, "symmetry": "B1g", "relative_intensity": null, "raman_active": true, "kinetic_energy": "Mg 89%"}, {"frequency_cm-1": 271, "symmetry": "A2g", "relative_intensity": null, "raman_active": false, "kinetic_energy": "Mg 92%"}, {"frequency_cm-1": 271, "symmetry": "Eu (⊥ c)", "relative_intensity": 0, "raman_active": false, "kinetic_energy": "Mg 95%"}, {"frequency_cm-1": 273, "symmetry": "Eu (⊥ c)", "relative_intensity": 0, "raman_active": false, "kinetic_energy": "Mg 97%"}, {"frequency_cm-1": 273, "symmetry": "B2u", "relative_intensity": null, "raman_active": false, "kinetic_energy": "Mg 96%"}, {"frequency_cm-1": 277, "symmetry": "B1u", "relative_intensity": null, "raman_active": false, "kinetic_energy": "Mg 100%"}, {"frequency_cm-1": 281, "symmetry": "A2u (∥ c)", "relative_intensity": 0, "raman_active": false, "kinetic_energy": "Mg 78%"}, {"frequency_cm-1": 282, "symmetry": "A1u", "relative_intensity": null, "raman_active": false, "kinetic_energy": "Mg 100%"}, {"frequency_cm-1": 285, "symmetry": "Eu (⊥ c)", "relative_intensity": 2, "raman_active": false, "kinetic_energy": "Mg 71%, Al 15%"}, {"frequency_cm-1": 289, "symmetry": "Eu (⊥ c)", "relative_intensity": 5, "raman_active": false, "kinetic_energy": "Mg 83%, O 15%"}, {"frequency_cm-1": 290, "symmetry": "B2u", "relative_intensity": null, "raman_active": false, "kinetic_energy": "Mg 86%"}, {"frequency_cm-1": 295, "symmetry": "Eu (⊥ c)", "relative_intensity": 4, "raman_active": false, "kinetic_energy": "Mg 82%"}, {"frequency_cm-1": 307, "symmetry": "A2u (∥ c)", "relative_intensity": 0, "raman_active": false, "kinetic_energy": "Mg 82%, O 17%"}, {"frequency_cm-1": 311, "symmetry": "A2u (∥ c)", "relative_intensity": 9, "raman_active": false, "kinetic_energy": "Mg 62%, O 32%"}, {"frequency_cm-1": 311, "symmetry": "Eg", "relative_intensity": null, "raman_active": true, "kinetic_energy": "Mg 86%"}, {"frequency_cm-1": 313, "symmetry": "B1g", "relative_intensity": null, "raman_active": true, "kinetic_energy": "O 66%, Mg 34%"}, {"frequency_cm-1": 316, "symmetry": "B2g", "relative_intensity": null, "raman_active": true, "kinetic_energy": "Mg 87%"}, {"frequency_cm-1": 321, "symmetry": "B1g", "relative_intensity": null, "raman_active": true, "kinetic_energy": "Mg 59%, O 41%"}, {"frequency_cm-1": 321, "symmetry": "Eu (⊥ c)", "relative_intensity": 5, "raman_active": false, "kinetic_energy": "Mg 61%, O 29%"}, {"frequency_cm-1": 322, "symmetry": "A1g", "relative_intensity": null, "raman_active": true, "kinetic_energy": "Mg 72%, O 28%"}, {"frequency_cm-1": 323, "symmetry": "B1u", "relative_intensity": null, "raman_active": false, "kinetic_energy": "Mg 91%"}, {"frequency_cm-1": 324, "symmetry": "Eg", "relative_intensity": null, "raman_active": true, "kinetic_energy": "Mg 87%"}, {"frequency_cm-1": 325, "symmetry": "A2g", "relative_intensity": null, "raman_active": false, "kinetic_energy": "Mg 87%"}, {"frequency_cm-1": 326, "symmetry": "A1u", "relative_intensity": null, "raman_active": false, "kinetic_energy": "Mg 89%"}, {"frequency_cm-1": 329, "symmetry": "B1u", "relative_intensity": null, "raman_active": false, "kinetic_energy": "Mg 89%"}, {"frequency_cm-1": 330, "symmetry": "A1g", "relative_intensity": null, "raman_active": true, "kinetic_energy": "Mg 69%, O 31%"}, {"frequency_cm-1": 332, "symmetry": "Eu (⊥ c)", "relative_intensity": 24, "raman_active": false, "kinetic_energy": "Mg 62%, O 33%"}, {"frequency_cm-1": 339, "symmetry": "A2u (∥ c)", "relative_intensity": 2, "raman_active": false, "kinetic_energy": "Mg 88%"}, {"frequency_cm-1": 344, "symmetry": "B1g", "relative_intensity": null, "raman_active": true, "kinetic_energy": "Mg 64%, O 36%"}, {"frequency_cm-1": 347, "symmetry": "A1g", "relative_intensity": null, "raman_active": true, "kinetic_energy": "Mg 98%"}, {"frequency_cm-1": 348, "symmetry": "Eu (⊥ c)", "relative_intensity": 7, "raman_active": false, "kinetic_energy": "Mg 78%, O 22%"}, {"frequency_cm-1": 348, "symmetry": "B1g", "relative_intensity": null, "raman_active": true, "kinetic_energy": "Mg 90%"}, {"frequency_cm-1": 356, "symmetry": "Eg", "relative_intensity": null, "raman_active": true, "kinetic_energy": "O 90%"}, {"frequency_cm-1": 358, "symmetry": "A2u (∥ c)", "relative_intensity": 2, "raman_active": false, "kinetic_energy": "Mg 79%, O 20%"}, {"frequency_cm-1": 359, "symmetry": "B1g", "relative_intensity": null, "raman_active": true, "kinetic_energy": "O 58%, Mg 42%"}, {"frequency_cm-1": 362, "symmetry": "A2g", "relative_intensity": null, "raman_active": false, "kinetic_energy": "O 90%"}, {"frequency_cm-1": 364, "symmetry": "B2g", "relative_intensity": null, "raman_active": true, "kinetic_energy": "O 91%"}, {"frequency_cm-1": 366, "symmetry": "A1g", "relative_intensity": null, "raman_active": true, "kinetic_energy": "O 97%"}, {"frequency_cm-1": 366, "symmetry": "Eu (⊥ c)", "relative_intensity": 9, "raman_active": false, "kinetic_energy": "Mg 63%, O 35%"}, {"frequency_cm-1": 367, "symmetry": "B2u", "relative_intensity": null, "raman_active": false, "kinetic_energy": "Mg 52%, O 48%"}, {"frequency_cm-1": 369, "symmetry": "Eg", "relative_intensity": null, "raman_active": true, "kinetic_energy": "O 85%, Mg 15%"}, {"frequency_cm-1": 370, "symmetry": "Eg", "relative_intensity": null, "raman_active": true, "kinetic_energy": "O 73%, Mg 27%"}, {"frequency_cm-1": 375, "symmetry": "B1g", "relative_intensity": null, "raman_active": true, "kinetic_energy": "O 94%"}, {"frequency_cm-1": 377, "symmetry": "A1g", "relative_intensity": null, "raman_active": true, "kinetic_energy": "O 91%"}, {"frequency_cm-1": 378, "symmetry": "Eu (⊥ c)", "relative_intensity": 4, "raman_active": false, "kinetic_energy": "O 77%, Mg 23%"}, {"frequency_cm-1": 378, "symmetry": "Eg", "relative_intensity": null, "raman_active": true, "kinetic_energy": "Mg 71%, O 29%"}, {"frequency_cm-1": 380, "symmetry": "A2g", "relative_intensity": null, "raman_active": false, "kinetic_energy": "O 82%, Mg 18%"}, {"frequency_cm-1": 380, "symmetry": "B2g", "relative_intensity": null, "raman_active": true, "kinetic_energy": "Mg 90%"}, {"frequency_cm-1": 381, "symmetry": "Eu (⊥ c)", "relative_intensity": 21, "raman_active": false, "kinetic_energy": "O 56%, Mg 44%"}, {"frequency_cm-1": 381, "symmetry": "Eg", "relative_intensity": null, "raman_active": true, "kinetic_energy": "Mg 88%"}, {"frequency_cm-1": 382, "symmetry": "A2u (∥ c)", "relative_intensity": 11, "raman_active": false, "kinetic_energy": "O 58%, Mg 41%"}, {"frequency_cm-1": 384, "symmetry": "A2g", "relative_intensity": null, "raman_active": false, "kinetic_energy": "Mg 79%, O 21%"}, {"frequency_cm-1": 384, "symmetry": "B2u", "relative_intensity": null, "raman_active": false, "kinetic_energy": "Mg 53%, O 47%"}, {"frequency_cm-1": 387, "symmetry": "Eu (⊥ c)", "relative_intensity": 77, "raman_active": false, "kinetic_energy": "Mg 55%, O 42%"}, {"frequency_cm-1": 396, "symmetry": "A2u (∥ c)", "relative_intensity": 100, "raman_active": false, "kinetic_energy": "Mg 55%, O 45%"}, {"frequency_cm-1": 402, "symmetry": "B2u", "relative_intensity": null, "raman_active": false, "kinetic_energy": "Mg 55%, O 45%"}, {"frequency_cm-1": 403, "symmetry": "A2u (∥ c)", "relative_intensity": 28, "raman_active": false, "kinetic_energy": "O 54%, Mg 42%"}, {"frequency_cm-1": 404, "symmetry": "Eu (⊥ c)", "relative_intensity": 2, "raman_active": false, "kinetic_energy": "Mg 63%, O 36%"}, {"frequency_cm-1": 409, "symmetry": "Eg", "relative_intensity": null, "raman_active": true, "kinetic_energy": "O 72%, Mg 28%"}, {"frequency_cm-1": 412, "symmetry": "B1g", "relative_intensity": null, "raman_active": true, "kinetic_energy": "Mg 68%, O 32%"}, {"frequency_cm-1": 412, "symmetry": "Eu (⊥ c)", "relative_intensity": 95, "raman_active": false, "kinetic_energy": "O 49%, Mg 48%"}, {"frequency_cm-1": 416, "symmetry": "Eu (⊥ c)", "relative_intensity": 61, "raman_active": false, "kinetic_energy": "Mg 57%, O 36%"}, {"frequency_cm-1": 418, "symmetry": "A1g", "relative_intensity": null, "raman_active": true, "kinetic_energy": "Mg 72%, O 28%"}, {"frequency_cm-1": 418, "symmetry": "Eg", "relative_intensity": null, "raman_active": true, "kinetic_energy": "Mg 73%, O 27%"}, {"frequency_cm-1": 421, "symmetry": "B2g", "relative_intensity": null, "raman_active": true, "kinetic_energy": "Mg 70%, O 30%"}, {"frequency_cm-1": 421, "symmetry": "A2u (∥ c)", "relative_intensity": 0, "raman_active": false, "kinetic_energy": "Mg 90%"}, {"frequency_cm-1": 423, "symmetry": "A1g", "relative_intensity": null, "raman_active": true, "kinetic_energy": "Mg 68%, O 32%"}, {"frequency_cm-1": 425, "symmetry": "B2g", "relative_intensity": null, "raman_active": true, "kinetic_energy": "O 70%, Mg 30%"}, {"frequency_cm-1": 426, "symmetry": "Eu (⊥ c)", "relative_intensity": 3, "raman_active": false, "kinetic_energy": "Mg 80%, O 19%"}, {"frequency_cm-1": 427, "symmetry": "Eg", "relative_intensity": null, "raman_active": true, "kinetic_energy": "O 76%, Mg 24%"}, {"frequency_cm-1": 428, "symmetry": "A2g", "relative_intensity": null, "raman_active": false, "kinetic_energy": "O 72%, Mg 28%"}, {"frequency_cm-1": 429, "symmetry": "B2u", "relative_intensity": null, "raman_active": false, "kinetic_energy": "O 54%, Mg 46%"}, {"frequency_cm-1": 437, "symmetry": "Eu (⊥ c)", "relative_intensity": 0, "raman_active": false, "kinetic_energy": "O 69%, Mg 31%"}, {"frequency_cm-1": 438, "symmetry": "A2u (∥ c)", "relative_intensity": 3, "raman_active": false, "kinetic_energy": "O 75%, Mg 21%"}, {"frequency_cm-1": 441, "symmetry": "B2u", "relative_intensity": null, "raman_active": false, "kinetic_energy": "O 95%"}, {"frequency_cm-1": 443, "symmetry": "Eu (⊥ c)", "relative_intensity": 0, "raman_active": false, "kinetic_energy": "O 94%"}, {"frequency_cm-1": 444, "symmetry": "A1g", "relative_intensity": null, "raman_active": true, "kinetic_energy": "O 96%"}, {"frequency_cm-1": 445, "symmetry": "B1g", "relative_intensity": null, "raman_active": true, "kinetic_energy": "O 100%"}, {"frequency_cm-1": 446, "symmetry": "Eg", "relative_intensity": null, "raman_active": true, "kinetic_energy": "O 86%"}, {"frequency_cm-1": 447, "symmetry": "B2u", "relative_intensity": null, "raman_active": false, "kinetic_energy": "O 89%"}, {"frequency_cm-1": 454, "symmetry": "Eu (⊥ c)", "relative_intensity": 3, "raman_active": false, "kinetic_energy": "O 84%, Mg 16%"}, {"frequency_cm-1": 454, "symmetry": "A2u (∥ c)", "relative_intensity": 2, "raman_active": false, "kinetic_energy": "O 85%"}, {"frequency_cm-1": 456, "symmetry": "Eu (⊥ c)", "relative_intensity": 0, "raman_active": false, "kinetic_energy": "O 89%"}, {"frequency_cm-1": 457, "symmetry": "B1u", "relative_intensity": null, "raman_active": false, "kinetic_energy": "O 91%"}, {"frequency_cm-1": 464, "symmetry": "B2g", "relative_intensity": null, "raman_active": true, "kinetic_energy": "O 88%"}, {"frequency_cm-1": 465, "symmetry": "A2g", "relative_intensity": null, "raman_active": false, "kinetic_energy": "O 88%"}, {"frequency_cm-1": 466, "symmetry": "B1u", "relative_intensity": null, "raman_active": false, "kinetic_energy": "O 89%"}, {"frequency_cm-1": 467, "symmetry": "A1u", "relative_intensity": null, "raman_active": false, "kinetic_energy": "O 89%"}, {"frequency_cm-1": 468, "symmetry": "A1g", "relative_intensity": null, "raman_active": true, "kinetic_energy": "O 92%"}, {"frequency_cm-1": 475, "symmetry": "Eg", "relative_intensity": null, "raman_active": true, "kinetic_energy": "O 92%"}, {"frequency_cm-1": 482, "symmetry": "A2u (∥ c)", "relative_intensity": 1, "raman_active": false, "kinetic_energy": "O 82%, Mg 16%"}, {"frequency_cm-1": 485, "symmetry": "Eu (⊥ c)", "relative_intensity": 3, "raman_active": false, "kinetic_energy": "O 82%, Mg 18%"}, {"frequency_cm-1": 497, "symmetry": "Eg", "relative_intensity": null, "raman_active": true, "kinetic_energy": "O 98%"}, {"frequency_cm-1": 502, "symmetry": "B2u", "relative_intensity": null, "raman_active": false, "kinetic_energy": "O 98%"}, {"frequency_cm-1": 507, "symmetry": "A2g", "relative_intensity": null, "raman_active": false, "kinetic_energy": "O 98%"}, {"frequency_cm-1": 509, "symmetry": "B2g", "relative_intensity": null, "raman_active": true, "kinetic_energy": "O 98%"}, {"frequency_cm-1": 510, "symmetry": "Eu (⊥ c)", "relative_intensity": 2, "raman_active": false, "kinetic_energy": "O 87%"}, {"frequency_cm-1": 515, "symmetry": "Eg", "relative_intensity": null, "raman_active": true, "kinetic_energy": "O 98%"}, {"frequency_cm-1": 516, "symmetry": "Eu (⊥ c)", "relative_intensity": 3, "raman_active": false, "kinetic_energy": "O 94%"}, {"frequency_cm-1": 531, "symmetry": "A2u (∥ c)", "relative_intensity": 0, "raman_active": false, "kinetic_energy": "O 63%, Mg 37%"}, {"frequency_cm-1": 544, "symmetry": "Eu (⊥ c)", "relative_intensity": 4, "raman_active": false, "kinetic_energy": "Mg 80%, O 17%"}, {"frequency_cm-1": 552, "symmetry": "B1u", "relative_intensity": null, "raman_active": false, "kinetic_energy": "Mg 100%"}, {"frequency_cm-1": 560, "symmetry": "A2u (∥ c)", "relative_intensity": 0, "raman_active": false, "kinetic_energy": "O 67%, Mg 32%"}, {"frequency_cm-1": 562, "symmetry": "Eu (⊥ c)", "relative_intensity": 0, "raman_active": false, "kinetic_energy": "O 90%"}, {"frequency_cm-1": 577, "symmetry": "B2g", "relative_intensity": null, "raman_active": true, "kinetic_energy": "O 98%"}, {"frequency_cm-1": 580, "symmetry": "Eg", "relative_intensity": null, "raman_active": true, "kinetic_energy": "O 100%"}, {"frequency_cm-1": 582, "symmetry": "A2u (∥ c)", "relative_intensity": 0, "raman_active": false, "kinetic_energy": "O 78%, Mg 21%"}, {"frequency_cm-1": 585, "symmetry": "Eu (⊥ c)", "relative_intensity": 0, "raman_active": false, "kinetic_energy": "O 69%, Mg 31%"}, {"frequency_cm-1": 586, "symmetry": "A1g", "relative_intensity": null, "raman_active": true, "kinetic_energy": "O 92%"}, {"frequency_cm-1": 594, "symmetry": "Eg", "relative_intensity": null, "raman_active": true, "kinetic_energy": "O 73%, Mg 27%"}, {"frequency_cm-1": 595, "symmetry": "B2u", "relative_intensity": null, "raman_active": false, "kinetic_energy": "O 73%, Mg 27%"}, {"frequency_cm-1": 596, "symmetry": "B1g", "relative_intensity": null, "raman_active": true, "kinetic_energy": "O 72%, Mg 28%"}, {"frequency_cm-1": 596, "symmetry": "B2g", "relative_intensity": null, "raman_active": true, "kinetic_energy": "O 74%, Mg 26%"}, {"frequency_cm-1": 597, "symmetry": "A1g", "relative_intensity": null, "raman_active": true, "kinetic_energy": "O 77%, Mg 23%"}, {"frequency_cm-1": 604, "symmetry": "Eu (⊥ c)", "relative_intensity": 0, "raman_active": false, "kinetic_energy": "O 71%, Mg 24%"}, {"frequency_cm-1": 614, "symmetry": "A1g", "relative_intensity": null, "raman_active": true, "kinetic_energy": "O 78%, Mg 22%"}, {"frequency_cm-1": 617, "symmetry": "A2u (∥ c)", "relative_intensity": 1, "raman_active": false, "kinetic_energy": "O 67%, Mg 27%"}, {"frequency_cm-1": 631, "symmetry": "A1g", "relative_intensity": null, "raman_active": true, "kinetic_energy": "O 71%, Mg 29%"}, {"frequency_cm-1": 631, "symmetry": "B1g", "relative_intensity": null, "raman_active": true, "kinetic_energy": "O 70%, Mg 30%"}, {"frequency_cm-1": 633, "symmetry": "Eu (⊥ c)", "relative_intensity": 0, "raman_active": false, "kinetic_energy": "O 69%, Mg 24%"}, {"frequency_cm-1": 648, "symmetry": "A1g", "relative_intensity": null, "raman_active": true, "kinetic_energy": "O 79%, Mg 21%"}, {"frequency_cm-1": 650, "symmetry": "A2u (∥ c)", "relative_intensity": 7, "raman_active": false, "kinetic_energy": "Al 48%, O 43%", "motion": "stretches Al–O"}]}, "structure": {"cell": {"a": 8.395, "c": 8.43}, "sites": [["Cu", "1a", 0, 0, 0], ["Mg", "1c", 0.5, 0.5, 0], ["Mg", "1d", 0.5, 0.5, 0.5], ["Mg", "2e", 0, 0.5, 0.5], ["Mg", "2f", 0, 0.5, 0], ["Mg", "4j", 0.2481, 0.2481, 0], ["Mg", "4k", 0.2501, 0.2501, 0.5], ["Mg", "8s", 0.2481, 0, 0.2468], ["Mg", "8t", 0.2496, 0.5, 0.2489], ["Al", "1b", 0, 0, 0.5], ["O", "2g", 0, 0, 0.2806], ["O", "2h", 0.5, 0.5, 0.2514], ["O", "4i", 0, 0.5, 0.2539], ["O", "4l", 0.2594, 0, 0], ["O", "4m", 0.2391, 0, 0.5], ["O", "4n", 0.251, 0.5, 0], ["O", "4o", 0.2485, 0.5, 0.5], ["O", "8r", 0.2494, 0.2494, 0.2504]], "relaxed_in": "r²SCAN", "starting_structure": "a calculated one from the Materials Project"}, "ground_state": {"method": "r²SCAN", "program": "dft", "energy_above_hull_meV_per_atom": 25, "magnetic_order": "none"}, "notes_on_the_results": {"notes": ["The second strongest line, at 412 cm⁻¹, is 95% as strong as the strongest, so a small error could make them change places.", "The Born charges, as means over directions and each element's atoms, are 1.14 for Cu, 1.99 for Mg, 2.96 for Al and −1.99 for O.", "The remaining notes are on the crystal's structure and ground state.", "Learned potentials relaxed some other structures of this formula and put them higher, and DFT didn't calculate them, so one may still be lower."]}, "run_times": {"this_property": ["r²SCAN DFPT Γ-point phonons, permittivity and Born charges with their ground state (64 atoms, 36 k-points, further k-points of its own for the field's response): 9.6 min on 16 vCPUs (AMD EPYC)."]}}